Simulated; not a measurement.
{"formula": "Ba2PdSn3", "space_group": "Fmmm", "property": "orbital make-up of the electronic states", "method": {"name": "r²SCAN, with Löwdin's projections of the states", "program": "our DFT code", "known_error": "In our tests on 61 crystals, our DFT code and VASP agreed within 0.05 eV on a centre and 1 point on a share nine times in ten, but another choice of orbitals often changes a share by 10 to 60% of itself, and typically moves a centre by 0.1 eV, or by 0.3 for an early metal's d and 0.7 for a metal's p."}, "notes": ["Our DFT code projects the states on free atoms' orbitals, made orthogonal by Löwdin's method, and our own script averages over energy, so counts and shares are approximate.", "A shell's centre is the mean energy of the middle 80% of its filled states, over all its element's atoms, and its marks are the means around their 10% and 90% points. Its count includes its share of the bonds, so a formally empty shell has one too.", "Energies are from the Fermi level, and states are counted down to −12 eV, or −17 for Ba 5p, Sn 5s and Sn 5p. A shell may have gaps between its marks, so its centre is a mean and needn't be a level. Weight in a distant band can pull a mark far out, and the centre too.", "Densities of states are of both spins, and are converged to about 5%, except beside narrow peaks and in dips. Those at the Fermi level are averaged over about 0.1 eV, so beside a steep edge they take in its tail.", "The rest of the states lies in shells that aren't named, such as most elements' outer s, or in no orbital, as between the atoms. Most metals' empty p shells aren't projected on, so their neighbours' counts and shares take in part of that weight.", "The empty d shell of Ba is projected on for the shares, and not for the counts.", "The d shell of Ba is wide enough to take in part of the neighbours' states, so its weight at the Fermi level can be too high.", "These states are calculated without spin–orbit coupling, which would split Ba 5p and Sn 5p."], "structure": {"cell": {"a": 9.529, "b": 10.122, "c": 16.521}, "sites": [["Ba", "8f", 0.25, 0.25, 0.25], ["Ba", "8h", 0, 0.2491, 0], ["Pd", "8i", 0, 0, 0.167], ["Sn", "8i", 0, 0, 0.3268], ["Sn", "16n", 0.2403, 0, 0.0866]], "relaxed_in": "r²SCAN", "starting_structure": "a calculated one from the Alexandria database"}, "values": {"filled_shells": {"Ba 5p": {"electrons_per_atom": 6.0, "centre_eV": -13.73, "lower_mark_eV": -13.8, "upper_mark_eV": -13.6}, "Pd 4d": {"electrons_per_atom": 9.5, "centre_eV": -2.57, "lower_mark_eV": -3.4, "upper_mark_eV": -1.5}, "Sn 5s": {"electrons_per_atom": 1.5, "centre_eV": -7.18, "lower_mark_eV": -8.9, "upper_mark_eV": -3.2}, "Sn 5p": {"electrons_per_atom": 3.2, "centre_eV": -1.99, "lower_mark_eV": -5.8, "upper_mark_eV": -0.4}}, "states_at_the_fermi_level_per_eV_per_atom": 0.54, "mean_states_per_eV_per_atom_in_ranges_from_the_fermi_level": {"−1.5 to 0 eV": 0.72, "−0.3 to 0 eV": 0.71, "0 to 0.3 eV": 0.45, "0 to 1.5 eV": 0.37}, "shares_at_the_fermi_level_percent": {"Sn 5p": 53, "Ba 5d": 30, "Pd 4d": 10, "Sn 5s": 2, "the rest": 5}, "states_at_the_fermi_level_per_eV_per_atom_of_its_element": {"Ba 5d": 0.49, "Pd 4d": 0.34, "Sn 5s": 0.019, "Sn 5p": 0.57}}, "ground_state": {"method": "r²SCAN", "program": "our DFT code", "energy_above_hull_meV_per_atom": 24, "magnetic_order": "none"}, "notes_on_the_results": {"notes": ["Within 1.5 eV of the Fermi level the density of states, per eV and atom and averaged over about 0.1 eV, is highest (1.33) at −0.90 eV. It stays above half of that from −1.33 to −0.73 eV. Within 1.5 eV of the Fermi level it is lowest (0.22) at +0.40 eV."]}, "run_times": {"this_property": ["Our DFT code, r²SCAN single point with density of states, 2 runs (12 atoms, 6×6×6 k-mesh, 11×11×11 k-mesh for the density of states): 59 to 68 s each on 16 vCPUs (AMD EPYC).", "Of these, the runs added for the analysis of the shells (methods run: r²SCAN) used 18 vCPU-minutes.", "Of these, the runs added for the analysis of the Fermi level (methods run: r²SCAN) used 16 vCPU-minutes.", "A calculation may also rest on runs that weren't added for it."]}}